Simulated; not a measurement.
{"series": "β-Hydride elimination from X in ZrCl3X, in the gas", "what_changes": "the ligand X", "about": "These values are gathered from the members' own records, and the series may have further members that aren't given here. A pair of members is compared in the methods that have both. The methods disagree on it if two put it in opposite orders, each by more than any stated margin, and it's otherwise too close to tell if one is within that margin. Signs are counted likewise. A percentage is null where the mean size is within the margin. Agreement between methods doesn't show that they're right.", "quantities": [{"quantity": "the reaction's enthalpy at 298 K, in kJ/mol", "methods_and_checks": ["Single points, in Gaussian bases, on PBE0-D3(BJ) structures, with shared vibrational and spin–orbit terms. CCSD(T) is in a triple-zeta basis, with MP2's correction to quadruple zeta. A member may never have been made. The check that follows covers only the members that are marked as within it. On 16 measured enthalpies of reductive elimination (of H2, CH4, SiH4 or a halogen, mostly from groups 13 and 14), ωB97M-V is off by a mean of 11 kJ/mol (3.7%), and passes the marks that were set beforehand."], "members": [{"member": "ZrEtCl3 (X = Et)", "ωB97M-V": 137.3, "PBE0-D3(BJ)": 155.5, "r²SCAN-D4": 150.2, "ωB97M(2)": 141.0, "CCSD(T)": 136.3}, {"member": "Zr(nPr)Cl3 (X = nPr, propyl)", "ωB97M-V": 129.4, "PBE0-D3(BJ)": 143.8, "r²SCAN-D4": 138.2, "ωB97M(2)": 133.7, "CCSD(T)": 129.7}, {"member": "Zr(iPr)Cl3 (X = iPr, isopropyl)", "ωB97M-V": 123.4, "PBE0-D3(BJ)": 140.2, "r²SCAN-D4": 134.5, "ωB97M(2)": 128.3, "CCSD(T)": 125.5}, {"member": "Zr(nBu)Cl3 (X = nBu, butyl)", "ωB97M-V": 133.9, "PBE0-D3(BJ)": 148.4, "r²SCAN-D4": 142.5, "ωB97M(2)": 138.5, "CCSD(T)": 134.6}, {"member": "Zr(iBu)Cl3 (X = iBu, isobutyl)", "ωB97M-V": 123.7, "PBE0-D3(BJ)": 135.8, "r²SCAN-D4": 129.7, "ωB97M(2)": 128.9, "CCSD(T)": 126.1}, {"member": "Zr(tBu)Cl3 (X = tBu, tert-butyl)", "ωB97M-V": 116.5, "PBE0-D3(BJ)": 131.8, "r²SCAN-D4": 125.9, "ωB97M(2)": 122.3, "CCSD(T)": 120.8}, {"member": "Zr(vinyl)Cl3 (X = vinyl, vinyl)", "ωB97M-V": 195.8, "PBE0-D3(BJ)": 216.9, "r²SCAN-D4": 212.3, "ωB97M(2)": 195.0, "CCSD(T)": 191.3}, {"member": "ZrCl3(NHMe) (X = NHMe, methylamido)", "ωB97M-V": 235.3, "PBE0-D3(BJ)": 251.6, "r²SCAN-D4": 248.9, "ωB97M(2)": 241.1, "CCSD(T)": 235.3}, {"member": "ZrCl3(NHEt) (X = NHEt, ethylamido)", "ωB97M-V": 218.4, "PBE0-D3(BJ)": 232.1, "r²SCAN-D4": 228.2, "ωB97M(2)": 225.4, "CCSD(T)": 222.0}, {"member": "ZrCl3(NHiPr) (X = NHiPr, isopropylamido)", "ωB97M-V": 211.3, "PBE0-D3(BJ)": 222.8, "r²SCAN-D4": 218.5, "ωB97M(2)": 219.4, "CCSD(T)": 217.2}, {"member": "ZrCl3(NMe2) (X = NMe2, dimethylamido)", "ωB97M-V": 229.8, "PBE0-D3(BJ)": 245.1, "r²SCAN-D4": 241.5, "ωB97M(2)": 238.1, "CCSD(T)": 233.4}, {"member": "ZrCl3(NEtMe) (X = NEtMe, ethylmethylamido)", "ωB97M-V": 212.8, "PBE0-D3(BJ)": 225.5, "r²SCAN-D4": 220.6, "ωB97M(2)": 222.0, "CCSD(T)": 219.5}, {"member": "ZrCl3(NEt2) (X = NEt2, diethylamido)", "ωB97M-V": 212.5, "PBE0-D3(BJ)": 225.4, "r²SCAN-D4": 219.8, "ωB97M(2)": 221.8, "CCSD(T)": 219.9}, {"member": "ZrCl3(NiPr2) (X = NiPr2, diisopropylamido)", "ωB97M-V": 216.1, "PBE0-D3(BJ)": 226.2, "r²SCAN-D4": 218.8, "ωB97M(2)": 226.2, "CCSD(T)": 225.1}, {"member": "ZrCl3(OMe) (X = OMe, methoxo)", "ωB97M-V": 289.1, "PBE0-D3(BJ)": 299.7, "r²SCAN-D4": 300.6, "ωB97M(2)": 294.4, "CCSD(T)": 289.7}, {"member": "ZrCl3(OEt) (X = OEt, ethoxo)", "ωB97M-V": 267.0, "PBE0-D3(BJ)": 275.2, "r²SCAN-D4": 274.2, "ωB97M(2)": 274.3, "CCSD(T)": 272.3}, {"member": "ZrCl3(OiPr) (X = OiPr, isopropoxo)", "note": "In PBE0-D3(BJ), the saddle keeps 1 stray imaginary mode, of up to 54i cm⁻¹, which pushing the atoms that way didn't remove.", "ωB97M-V": 255.6, "PBE0-D3(BJ)": 262.0, "r²SCAN-D4": 260.5, "ωB97M(2)": 264.5, "CCSD(T)": 263.9}, {"member": "ZrCl3(O2CH) (X = O2CH, formato)", "ωB97M-V": 177.5, "PBE0-D3(BJ)": 176.6, "r²SCAN-D4": 177.8, "ωB97M(2)": 177.9, "CCSD(T)": 179.5}], "agreement": {"margin": 4.0, "all methods": {"on_each_member's_sign": {"agree": 18, "disagree": 0}, "on_each_pair's_order": {"agree": 138, "disagree": 0, "too_close_to_tell": 15}}, "PBE0-D3(BJ) against ωB97M-V": {"on_each_member's_sign": {"agree": 18, "disagree": 0}, "on_each_pair's_order": {"agree": 142, "disagree": 0, "too_close_to_tell": 11}, "mean_difference": 12.7, "mean_absolute_difference_as_percent_of_the_mean_size": 6.6, "mean_absolute_difference_in_changes_between_members_as_percent_of_their_mean_size": 8.5}, "r²SCAN-D4 against ωB97M-V": {"on_each_member's_sign": {"agree": 18, "disagree": 0}, "on_each_pair's_order": {"agree": 142, "disagree": 0, "too_close_to_tell": 11}, "mean_difference": 8.74, "mean_absolute_difference_as_percent_of_the_mean_size": 4.5, "mean_absolute_difference_in_changes_between_members_as_percent_of_their_mean_size": 7.1}, "ωB97M(2) against ωB97M-V": {"on_each_member's_sign": {"agree": 18, "disagree": 0}, "on_each_pair's_order": {"agree": 142, "disagree": 0, "too_close_to_tell": 11}, "mean_difference": 5.97, "mean_absolute_difference_as_percent_of_the_mean_size": 3.1, "mean_absolute_difference_in_changes_between_members_as_percent_of_their_mean_size": 5.3}, "CCSD(T) against ωB97M-V": {"on_each_member's_sign": {"agree": 18, "disagree": 0}, "on_each_pair's_order": {"agree": 141, "disagree": 0, "too_close_to_tell": 12}, "mean_difference": 3.15, "mean_absolute_difference_as_percent_of_the_mean_size": 1.9, "mean_absolute_difference_in_changes_between_members_as_percent_of_their_mean_size": 6.6}}}, {"quantity": "the saddle point's enthalpy over the separate reactants at 298 K, in kJ/mol", "methods_and_checks": ["Single points, in Gaussian bases, on PBE0-D3(BJ) structures, with shared vibrational and spin–orbit terms. CCSD(T) is in a triple-zeta basis, with MP2's correction to quadruple zeta. A member may never have been made. The check that follows covers only the members that are marked as within it. A check on 9 measured activation energies (of β-hydride elimination from alkyls of B, Al and Ga, and of the decay of SiH4, Si2H6 and GeH4) missed its marks, as only 5 gave a saddle in PBE0. With ωB97M-V added for such saddles, 9 of the same cases give one, and ωB97M-V is off by a mean of 10 kJ/mol (6.3%), and most on Si2H6, whose saddle lies under its products. Its changes between like molecules are 83% off, and too few are clear for a verdict."], "members": [{"member": "ZrEtCl3 (X = Et)", "note": "In enthalpy the saddle lies below the separate products, so parting those takes more than this barrier.", "ωB97M-V": 117.4, "PBE0-D3(BJ)": 124.2, "r²SCAN-D4": 119.7, "ωB97M(2)": 120.5, "CCSD(T)": 118.6}, {"member": "Zr(nPr)Cl3 (X = nPr, propyl)", "note": "In enthalpy the saddle lies below the separate products, so parting those takes more than this barrier.", "ωB97M-V": 105.7, "PBE0-D3(BJ)": 109.0, "r²SCAN-D4": 104.8, "ωB97M(2)": 108.9, "CCSD(T)": 107.5}, {"member": "Zr(iPr)Cl3 (X = iPr, isopropyl)", "note": "In enthalpy the saddle lies below the separate products, so parting those takes more than this barrier.", "ωB97M-V": 115.0, "PBE0-D3(BJ)": 117.8, "r²SCAN-D4": 113.2, "ωB97M(2)": 118.6, "CCSD(T)": 117.2}, {"member": "Zr(nBu)Cl3 (X = nBu, butyl)", "note": "In enthalpy the saddle lies below the separate products, so parting those takes more than this barrier.", "ωB97M-V": 105.5, "PBE0-D3(BJ)": 110.3, "r²SCAN-D4": 106.1, "ωB97M(2)": 109.3, "CCSD(T)": 107.7}, {"member": "Zr(iBu)Cl3 (X = iBu, isobutyl)", "note": "In enthalpy the saddle lies below the separate products, so parting those takes more than this barrier.", "ωB97M-V": 96.4, "PBE0-D3(BJ)": 98.3, "r²SCAN-D4": 93.7, "ωB97M(2)": 99.8, "CCSD(T)": 99.5}, {"member": "Zr(tBu)Cl3 (X = tBu, tert-butyl)", "ωB97M-V": 118.5, "PBE0-D3(BJ)": 119.6, "r²SCAN-D4": 115.3, "ωB97M(2)": 122.5, "CCSD(T)": 121.7}, {"member": "Zr(vinyl)Cl3 (X = vinyl, vinyl)", "note": "In enthalpy the saddle lies below the separate products, so parting those takes more than this barrier.", "ωB97M-V": 166.0, "PBE0-D3(BJ)": 180.0, "r²SCAN-D4": 176.3, "ωB97M(2)": 166.4, "CCSD(T)": 165.3}, {"member": "ZrCl3(NHMe) (X = NHMe, methylamido)", "note": "In enthalpy the saddle lies below the separate products, so parting those takes more than this barrier.", "ωB97M-V": 180.6, "PBE0-D3(BJ)": 191.6, "r²SCAN-D4": 186.0, "ωB97M(2)": 185.0, "CCSD(T)": 181.8}, {"member": "ZrCl3(NHEt) (X = NHEt, ethylamido)", "note": "In enthalpy the saddle lies below the separate products, so parting those takes more than this barrier.", "ωB97M-V": 158.8, "PBE0-D3(BJ)": 164.4, "r²SCAN-D4": 157.9, "ωB97M(2)": 164.0, "CCSD(T)": 163.0}, {"member": "ZrCl3(NHiPr) (X = NHiPr, isopropylamido)", "note": "In enthalpy the saddle lies below the separate products, so parting those takes more than this barrier.", "ωB97M-V": 145.3, "PBE0-D3(BJ)": 149.8, "r²SCAN-D4": 143.6, "ωB97M(2)": 151.3, "CCSD(T)": 151.6}, {"member": "ZrCl3(NMe2) (X = NMe2, dimethylamido)", "note": "In enthalpy the saddle lies below the separate products, so parting those takes more than this barrier.", "ωB97M-V": 182.8, "PBE0-D3(BJ)": 191.6, "r²SCAN-D4": 184.5, "ωB97M(2)": 188.5, "CCSD(T)": 185.2}, {"member": "ZrCl3(NEtMe) (X = NEtMe, ethylmethylamido)", "note": "In enthalpy the saddle lies below the separate products, so parting those takes more than this barrier.", "ωB97M-V": 165.5, "PBE0-D3(BJ)": 170.1, "r²SCAN-D4": 161.6, "ωB97M(2)": 171.8, "CCSD(T)": 170.0}, {"member": "ZrCl3(NEt2) (X = NEt2, diethylamido)", "note": "In enthalpy the saddle lies below the separate products, so parting those takes more than this barrier.", "ωB97M-V": 165.5, "PBE0-D3(BJ)": 169.4, "r²SCAN-D4": 161.4, "ωB97M(2)": 171.9, "CCSD(T)": 170.3}, {"member": "ZrCl3(NiPr2) (X = NiPr2, diisopropylamido)", "note": "In enthalpy the saddle lies below the separate products, so parting those takes more than this barrier.", "ωB97M-V": 163.2, "PBE0-D3(BJ)": 170.3, "r²SCAN-D4": 162.8, "ωB97M(2)": 171.2, "CCSD(T)": 171.0}, {"member": "ZrCl3(OMe) (X = OMe, methoxo)", "note": "In enthalpy the saddle lies below the separate products, so parting those takes more than this barrier.", "ωB97M-V": 247.8, "PBE0-D3(BJ)": 259.3, "r²SCAN-D4": 255.1, "ωB97M(2)": 252.9, "CCSD(T)": 250.2}, {"member": "ZrCl3(OEt) (X = OEt, ethoxo)", "note": "In enthalpy the saddle lies below the separate products, so parting those takes more than this barrier.", "ωB97M-V": 209.1, "PBE0-D3(BJ)": 217.8, "r²SCAN-D4": 212.2, "ωB97M(2)": 216.7, "CCSD(T)": 216.9}, {"member": "ZrCl3(OiPr) (X = OiPr, isopropoxo)", "note": "In enthalpy the saddle lies below the separate products, so parting those takes more than this barrier. In PBE0-D3(BJ), the saddle keeps 1 stray imaginary mode, of up to 54i cm⁻¹, which pushing the atoms that way didn't remove.", "ωB97M-V": 182.0, "PBE0-D3(BJ)": 190.5, "r²SCAN-D4": 184.5, "ωB97M(2)": 191.9, "CCSD(T)": 193.7}, {"member": "ZrCl3(O2CH) (X = O2CH, formato)", "note": "In enthalpy the saddle lies below the separate products, so parting those takes more than this barrier.", "ωB97M-V": 173.6, "PBE0-D3(BJ)": 168.2, "r²SCAN-D4": 163.6, "ωB97M(2)": 174.0, "CCSD(T)": 177.4}], "agreement": {"margin": 4.0, "all methods": {"on_each_member's_sign": {"agree": 18, "disagree": 0}, "on_each_pair's_order": {"agree": 132, "disagree": 4, "too_close_to_tell": 17}}, "PBE0-D3(BJ) against ωB97M-V": {"on_each_member's_sign": {"agree": 18, "disagree": 0}, "on_each_pair's_order": {"agree": 135, "disagree": 1, "too_close_to_tell": 17}, "mean_difference": 5.75, "mean_absolute_difference_as_percent_of_the_mean_size": 4.1, "mean_absolute_difference_in_changes_between_members_as_percent_of_their_mean_size": 11.1}, "r²SCAN-D4 against ωB97M-V": {"on_each_member's_sign": {"agree": 18, "disagree": 0}, "on_each_pair's_order": {"agree": 134, "disagree": 1, "too_close_to_tell": 18}, "mean_difference": 0.2, "mean_absolute_difference_as_percent_of_the_mean_size": 2.2, "mean_absolute_difference_in_changes_between_members_as_percent_of_their_mean_size": 11.6}, "ωB97M(2) against ωB97M-V": {"on_each_member's_sign": {"agree": 18, "disagree": 0}, "on_each_pair's_order": {"agree": 136, "disagree": 0, "too_close_to_tell": 17}, "mean_difference": 4.81, "mean_absolute_difference_as_percent_of_the_mean_size": 3.1, "mean_absolute_difference_in_changes_between_members_as_percent_of_their_mean_size": 6.1}, "CCSD(T) against ωB97M-V": {"on_each_member's_sign": {"agree": 18, "disagree": 0}, "on_each_pair's_order": {"agree": 139, "disagree": 0, "too_close_to_tell": 14}, "mean_difference": 3.88, "mean_absolute_difference_as_percent_of_the_mean_size": 2.5, "mean_absolute_difference_in_changes_between_members_as_percent_of_their_mean_size": 7.2}}}]}